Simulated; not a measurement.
{"formula": "NiRuCuSi", "space_group": "F-43m", "property": "plasma frequency and Fermi velocity", "method": {"name": "r²SCAN", "program": "The DFT code and BoltzTraP2 26.3.1", "known_error": "In our tests on 28 metals, its plasma frequencies missed the measured ones by 13% in the median and were mostly too high, most of all in the magnets Fe and FeSn, at 1.7 and 2.6 times the measured."}, "notes": ["BoltzTraP2 interpolated the bands from 145 irreducible k-points. The sums over the Fermi surface are at 300 K, without spin–orbit coupling. The plasma frequency is Drude's, unscreened. All electrons are taken to have one mean free path λ, which isn't calculated. Correlations that make electrons heavier are left out."], "values": {"plasma_frequency_eV": 5.11, "rms_fermi_velocity_1e5_m_per_s": 5.16, "resistivity_times_mean_free_path_1e-16_ohm_m2": 10.9}, "structure": {"cell": {"a": 5.712}, "sites": [["Ni", "4a", 0, 0, 0], ["Ru", "4b", 0.5, 0.5, 0.5], ["Cu", "4c", 0.25, 0.25, 0.25], ["Si", "4d", 0.75, 0.75, 0.75]], "relaxed_in": "r²SCAN", "starting_structure": "a calculated one from the Alexandria database"}, "ground_state": {"method": "r²SCAN", "program": "dft", "energy_above_hull_meV_per_atom": 101, "magnetic_order": "none"}, "notes_on_the_results": {"notes": ["On their own k-mesh, these sums have 0.44 states per eV and atom at the Fermi level."]}, "run_times": {"this_property": ["r²SCAN single point with band energies, 3 runs (4 atoms, 1,024 k-points): from 5 s (bands at 72 k-points) to 16 s (bands at 320 k-points) on 4 vCPUs (AMD EPYC), summing to 26 s.", "BoltzTraP2, band interpolation and Boltzmann transport, 2 runs (4 atoms, 4 bands): 10 s (145 irreducible k-points) and 11 s (72 irreducible k-points) on 4 vCPUs (Intel Xeon).", "Together these used 3.1 vCPU-minutes."]}}